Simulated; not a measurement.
{"formula": "Cu3VS4", "space_group": "P-43m", "property": "relaxed structure and ground state", "method": {"name": "vdW-DF3-opt2", "program": "VASP 6.6.1", "in_general": "The crystal is relaxed with density functional theory in VASP, a plane-wave PAW code, using vdW-DF3-opt2, a nonlocal van der Waals functional, with spin. DFT starts from a learned potential's guess (PET-MAD or PET-OMat) where that lies near the starting structure, and from the starting structure too where the guess goes far. A few collinear magnetic orders are tried wherever a moment survives, and the relaxation keeps the starting symmetry unless such an order lowers it. All this is at 0 K, for perfectly ordered crystals, without zero-point energy, spin–orbit coupling or a Hubbard U. VASP gives the energies, forces and stresses, and our own optimiser moves the atoms and the cell, with the stress corrected for the finite cutoff."}, "values": {"volume_Å3_per_atom": 19.19, "density_g_per_cm3": 4.0, "formation_energy_eV_per_atom": -0.628, "band_gap_eV": 1.03, "least_direct_gap_eV": 1.38, "magnetic_order": "none"}, "structure": {"cell": {"a": 5.355}, "sites": [["Cu", "3c", 0, 0.5, 0.5], ["V", "1b", 0.5, 0.5, 0.5], ["S", "4e", 0.2606, 0.2606, 0.2606]], "relaxed_in": "vdW-DF3-opt2", "starting_structure": "a measured one from the Crystallography Open Database", "before_relaxation": {"space_group": "P-43m", "cell": {"a": 5.391}, "sites": [["Cu", "3c", 0, 0.5, 0.5], ["V", "1b", 0.5, 0.5, 0.5], ["S", "4e", 0.2628, 0.2628, 0.2628]]}}, "measured": ["Measured at an unlisted temperature: a = 5.391 Å (Trojer, American Mineralogist 51, 890, 1966; COD 9000142). The relaxed volume is 2.0% smaller. In the measured cell, the relaxed fractional coordinates put every atom within 0.03 Å of its measured place."], "notes_on_the_results": {"notes": ["Relaxed Cu₃VS₄: space group P-43m, 8 atoms in the primitive cell, 19.19 Å³ per atom, 4.00 g/cm³", "Neighbours: Cu has 4 S at 2.29 Å and 2 V at 2.68 Å [CuS₄ tetrahedron, angles 105 to 112°]. V has 4 S at 2.22 Å and 6 Cu at 2.68 Å [VS₄ tetrahedron]. S has 1 V at 2.22 Å and 3 Cu at 2.29 Å. The shortest Cu–Cu distance is 3.79 Å.", "Formation energy: −0.628 eV per atom, from fcc Cu (space group Fm-3m), bcc V (space group Im-3m) and orthorhombic S₈ (space group Fddd).", "Magnetism: no moments survive from a start with parallel spins.", "Band gap (vdW-DF3-opt2): 1.03 eV, indirect, from R to X. The least direct gap is 1.38 eV, at a point near k = (0.5, 0.5, 0.2). Here k is in the reciprocal axes of the conventional cell."]}, "run_times": {"this_calculation": ["VASP, vdW-DF3-opt2 single point, 2 runs (8 atoms): 35 s (32 k-points, spin-polarised, light settings) and 42 s (128 k-points) on 16 vCPUs.", "The learned potential PET-OMat, finite-difference Hessian to precondition DFT's relaxation (8 atoms): 10 s on 4 vCPUs (AMD EPYC).", "VASP, vdW-DF3-opt2 relaxation (8 atoms, 32 k-points, 3 steps): 43 s on 16 vCPUs (AMD EPYC).", "VASP, vdW-DF3-opt2 single point with band energies (8 atoms, 54 k-points, bands at 70 k-points): 47 s on 16 vCPUs (AMD EPYC).", "Together these used 45 vCPU-minutes."]}}